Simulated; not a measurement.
{"fragment": "H", "formula": "H", "covered_by": "CH*, 4 in the cell, or 3.2 a nm²", "face": "tetragonal MoSi₂(112)", "about": "Part of a network of reactions for the thermal atomic layer deposition of MoSi2 on itself. The slab was cut from the crystal at rev-vdW-DF2's lattice (a = 3.215, c = 7.867 Å), and is 8.3 Å thick, with its lowest 57% of atoms held and Si outermost. In rev-vdW-DF2 it had the lowest surface energy of 19 endings of 9 low-index faces that aren't polar, each in its smallest cell, at chemical potentials midway between those of the film's equilibria with its two neighbouring solids. In rev-vdW-DF2's tests of this slab with Cl, CO and an adatom, a finer k-mesh than the energies' moved an energy of adsorption by up to 0.02 eV (1.8%), a wider cell (where the site was the same) by 0.03 eV (2.3%), and more held layers by 0.09 eV (7.4%), where the percentages are of those energies' mean size. Its outer atoms shift off their symmetric places, in patterns that lie within 0.02 eV a cell of one another. The film is taken to be this form of the crystal, though it may grow in another, or be amorphous.", "method": "Plane-wave PAW DFT in our DFT code. rev-vdW-DF2 made the structures and vibrations, from starts that learned potentials proposed, and r²SCAN+rVV10, optB88-vdW and RPBE are single points on those structures. optB88-vdW is close kin to rev-vdW-DF2, so their agreement shows little. RPBE has no dispersion, so it binds large fragments too weakly, to the slab and to each other. A star marks what is adsorbed. Energies are electronic, with no zero-point energy unless they say so. PET-MAD ran with D3 dispersion. The slab is Mo24Si60, with its lowest 48 atoms held, in a cell of 1.24 nm² by 22.5 Å, with a dipole correction. Its k-mesh is 2×2 shifted for structures and 3×3 for energies, which are extrapolated from a Gaussian smearing of 0.2 eV. Each energy had a search for lower electronic states. rev-vdW-DF2's also tested for a magnet, and the other methods have spin only where it found one. In a bond or a structure the slab's atoms are marked (s) and the layer's (l), and z is from the slab's highest atom under the layer alone. Atoms count as bonded within 1.22 times the sum of their covalent radii plus 0.1 Å, and hollows of different stacking aren't told apart. Wavenumbers are with the slab held still, so by the reduced mass the stretch of a bond to one of its atoms is too low, by up to about half where that atom is much the lighter. The layer is held still too, so the stretch of a heavy atom's bond to one of its light atoms can be several times too low. The layer's copies are spectators, and whatever the equation names is added to them. Every structure has that same count, which stay whole on the slab but are arranged anew, and its energy is taken against the layer alone, as its own search arranged it, which needn't be the lowest way. What is added can squeeze the spectators into the rest of a small cell, which can cost more than on a wide face at this coverage. Only a metal atom that is added, bare or in a complex, may bond to spectators, and not if one of its ligands is their like. Any other bond to one counts as another species, and so as another step. Whether such a layer would form, or last at a process's temperature, isn't tested here.", "the_layer_alone_in_rev-vdW-DF2": {"copies_by_their_bonds": {"C to 1 Mo and 2 Si": 4}}, "known_errors": ["Against 9 binding energies of H, O and small molecules on Ru, Rh and Ir, derived from measurements, the mean absolute error was 0.33 eV (29% of the mean size) in rev-vdW-DF2, 0.49 (43%) in r²SCAN+rVV10, 0.33 (29%) in optB88-vdW and 0.29 (25%) in RPBE. In rev-vdW-DF2, all of them were too strong. RPBE's error is mostly that of NH₃ and two alkanes, which it binds too weakly or not at all. In rev-vdW-DF2, 7 differences between them of over 0.2 eV (0.61 on average) were 25% off, and 100% had the right sign. So rev-vdW-DF2 missed our pass mark (0.2 eV and 25%, with differences under 50% off and 85% right in sign). Trends between faces are barely tested. No measured case had a halogen, a precursor or a large ligand, or was on Mo or a compound.", "That check is of clean faces. Among spectators only two values were checked, water's binding among O on Ru and CO's barrier to burning among O on Rh (with 0.44 of a layer, against the measured 0.5), and the mean absolute error was 0.18 eV (20% of the mean size) in rev-vdW-DF2, 0.33 (37%) in r²SCAN+rVV10, 0.18 (21%) in optB88-vdW and 0.27 (30%) in RPBE. These are too few for a pass.", "A lower arrangement may exist. A fragment that is no step's reactant has seldom had such a start.", "Of 161 random states and tops on covered faces, a search twice as long from another seed found one lower by over 0.1 eV for 29 (18%), by 1.12 eV at most, and only a higher one for 25. It found one for 1 of the 2 that had none.", "In 14 random cases with no spin in the narrower cells, VASP's r²SCAN+rVV10 gave the saddles' heights over their two ends within 0.008 eV of this program's on average (1.0% of their mean size), and 0.04 eV at worst."], "search": "The learned potential PET-MAD relaxed 56 starts, and then 32 changes to the lowest. Another learned potential relaxed the lowest again. DFT relaxed 3 of the proposed structures.", "reaction": "0.5 H2(g) → H*", "its_energy_eV": {"covered": {"rev-vdW-DF2": -0.69, "r²SCAN+rVV10": -0.78, "optB88-vdW": -0.71, "RPBE": -0.61, "range": "0.17 eV, 24% of their mean size (0.09 eV without RPBE)", "signs": "agree"}, "clean": {"rev-vdW-DF2": -0.52, "r²SCAN+rVV10": -0.62, "optB88-vdW": -0.54, "RPBE": -0.47}}, "rise_from_the_clean_face_eV": {"rev-vdW-DF2": -0.16, "r²SCAN+rVV10": -0.16, "optB88-vdW": -0.17, "RPBE": -0.14, "range": "0.03 eV, 19% of their mean size (0.01 eV without RPBE)", "signs": "agree"}, "in_rev-vdW-DF2": {"bonded": "H to 1 Si", "bonded_on_the_clean_face": "H to 1 Si", "bonds_to_the_slab_Å": {"H1–Si(s)": [1.51]}, "bader_charge_e": -0.63, "work_function_eV": {"the_layer_alone": 4.19, "with_it": 4.21}, "wavenumbers_cm-1": "484 610 1986", "to_the_nearest_spectators_Å": ["H1–H(l) 3.01", "H1–C(l) 4.03", "H1–H(l) 4.81"], "structure_Å": "H1 0.00 0.00 1.56; Si(s) 0.04 0.05 0.05; H(l) 1.48 2.62 1.51; C(l) 1.80 -3.45 0.51; H(l) 4.75 -0.76 1.48"}, "run_times": ["a search for a fragment's layers with the learned potential PET-MAD (120 atoms): 2,987 s on 16 vCPUs (AMD EPYC).", "anneals by molecular dynamics, and relaxations with a learned potential, and not DFT (92 atoms): 129 s on one shared H100.", "relaxations with a learned potential, and not DFT, 2 runs (92 to 93 atoms): 1 s each on one shared H100.", "rev-vdW-DF2 relaxation of a slab in our DFT code, 8 runs (92 to 93 atoms): 51 to 262 s each on 16 vCPUs (AMD EPYC, Intel Xeon).", "rev-vdW-DF2 single point on a slab in our DFT code, with a search for lower electronic states, 4 runs (92 to 93 atoms): 66 to 320 s each on 16 vCPUs (AMD EPYC, Intel Xeon).", "a search for a fragment's poses with the learned potential PET-MAD (85 atoms): 53 s on 16 vCPUs (AMD EPYC).", "a search for a fragment's poses among spectators with the learned potential PET-MAD (93 atoms): 187 s on 16 vCPUs (Intel Xeon).", "r²SCAN+rVV10 single point on a slab in our DFT code, with a search for lower electronic states, 2 runs (92 to 93 atoms): 146 to 170 s each on 16 vCPUs (AMD EPYC).", "optB88-vdW single point on a slab in our DFT code, with a search for lower electronic states, 2 runs (92 to 93 atoms): 39 s each on 16 vCPUs (AMD EPYC).", "RPBE single point on a slab in our DFT code, with a search for lower electronic states, 2 runs (92 to 93 atoms): 23 to 48 s each on 16 vCPUs (AMD EPYC).", "rev-vdW-DF2 force constants of an adsorbate by finite differences in our DFT code (93 atoms): 147 s on 16 vCPUs (Intel Xeon)."]}